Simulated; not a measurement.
{"material": "perovskite SrTiO₃, as a (111) film clamped to the lattice of SrIrO₃", "wanted": "its permittivity, soft modes and gap, as a capacitor's dielectric", "series": ["perovskite SrTiO₃, as a (hkl) film clamped to the lattice of SrIrO₃: the film's plane changes", "perovskite SrTiO₃, as a (111) film clamped to the lattice of an electrode: the electrode changes"], "method": "Plane-wave PAW DFT in VASP 6.6.1 (a patched build, r10), at 0 K and without spin, in a neutral periodic cell, Sr₄Ti₄O₁₂. It has a cutoff of 600 eV, mostly the GW potentials, a correction for Pulay stress, and 16 k-points, moved a quarter of a step off Γ. The learned potential PET-MAD searched for distortions from 33 shaken starts, and PBEsol relaxed its lowest 3 minima and went on from the lowest. Each functional relaxed the atoms and the lattice itself, and went on downhill wherever a vibration at Γ was unstable, alone or with a strain, whose stiffness was taken from the learned potential. So only distortions with this cell's period were tried. The film is a bulk cell with no surfaces, which can stretch and shear out of its plane. Its strain is counted from the stress-free cell's lattice in the same functional, made cubic at its own volume, and is positive in tension. The electrode gives only its lattice, which is relaxed in that functional without spin. The misfit is between the two crystals' lattices, each averaged to its ideal phase's symmetry. Force constants are by central differences: along all 57 directions in PBEsol, and along the soft and polar ones (11 in r²SCAN+rVV10 and 14 in the LDA) in the others, with PBEsol's between the rest. Optical permittivities and Born charges are by perturbation theory, which VASP doesn't have for meta-GGAs. So each permittivity that is labelled r²SCAN+rVV10 has that functional's structure and forces, but PBEsol's optical part and Born charges on that structure. For fields of 1 MV/cm, the atoms are relaxed at fixed strain under the field's forces on their zero-field Born charges, with the symmetry that the field leaves. Gaps are on a finer mesh through Γ. A hybrid's is for the r²SCAN+rVV10 structure, as PBEsol's gap there plus the hybrid's change from it on a coarse mesh. The dielectric-dependent hybrid is PBE0 with its share of exact exchange set to 1 over PBEsol's mean optical permittivity there.", "definitions": "Permittivities are relative and at fixed strain, for one domain with classical ions at 0 K, and have no part from moving walls, hopping defects or carriers. a, b and c are the conventional axes of the ideal perovskite structure, as this cell deforms them. Where it shears them, values along a, b and c are along the three perpendicular directions that lie nearest to them. A mean is a third of the trace. A numerical range is for every force constant being 0.1 eV/Å² stiffer or softer, and a permittivity is given as over a value where a direction that carries a dipole is too flat to resolve. The permittivity between two fields is the change in electric displacement over the change in field, each applied to the relaxed cell. An axis's soft mode is the lowest transverse vibration that gives at least a tenth of the ions' permittivity along it, or else the one that gives most. Where several give about a tenth, a slight change in the forces can change which that is. Even with no strain, a film's plane can split equal vibrations, and so their share. A negative frequency is an imaginary one. A polar distortion is one that allows a polarisation which the ions on their ideal sites wouldn't, and may be only a dopant's off-centring. Shifts are from the nearest ideal sites, less the anions' mean shift. Their polarisation has no part from the electrons, and includes that of the atoms that move around a dopant or vacancy, which isn't ferroelectricity. Space groups hold within 0.012 Å, and coordinations are Hoppe's effective ones. A cell's framework is the bonds of the cations on Ti's sites, up to 1.3 times each one's mean length. The cell counts as its phase while it keeps most of the ideal framework's bonds, gains few others, and keeps roughly its shape, so it may be tilted, distorted, or rebuilt around a dopant.", "known_errors": ["Against measurements, where the first method is judged by marks that were set beforehand. In these checks alone, a cell with any polar distortion counts as having a 1/ε of 0, since none of the measured crystals is ferroelectric.", "1/ε of titanates and KTaO₃ at room temperature, in r²SCAN+rVV10, PBEsol and the LDA: 5 values are off by a mean 46%, 61% and 32%, or with signs −43%, −61% and −12% (mark 20%). That misses. Scored again afterwards, with each polar cell's own permittivity: 5 values are off by a mean 36%, 42% and 32%, or with signs −33%, −41% and −12%.", "1/ε of rutile, titanates and BaZrO₃ under 50 K, in r²SCAN+rVV10, PBEsol and the LDA: 6 values are off by a mean 32%, 49% and 31%, or with signs −27%, −49% and −2.7% (mark 20%). That misses.", "1/ε between undoped oxides or their axes, in r²SCAN+rVV10, PBEsol and the LDA: 20 changes are off by 23%, 24% and 26% of their mean size (mark 50%); the sign is right in 20, 20 and 20 of 20 (mark 80%). That passes. Scored again afterwards, with each polar cell's own permittivity: 20 changes are off by 24%, 26% and 26% of their mean size; the sign is right in 20, 19 and 20 of 20.", "Whether a crystal, alloy or strained film is ferroelectric when cold, in r²SCAN+rVV10, PBEsol and the LDA: it's right in 17, 15 and 17 of 19 (mark 80%). That passes.", "Anatase's soft mode under strain, with no measurement on strained rutile, in r²SCAN+rVV10, PBEsol and the LDA: 3 changes are off by 113%, 121% and 62% of their mean size (mark 50%); the sign is right in 3, 3 and 3 of 3 (mark 100%). That misses.", "SrTiO₃'s permittivity between ±1 MV/cm at room temperature, from a fit that is probably extrapolated, and which of two directions in rutile a field lowers more, in r²SCAN+rVV10, PBEsol and the LDA: 1 value is off by 39%, 54% and 17%, or with signs 39%, 54% and 17% (mark 30%); the sign is right in 1, 1 and 1 of 1 (mark 100%). That misses.", "Undoped oxides' soft modes at room temperature, in r²SCAN+rVV10, PBEsol and the LDA: 11 values are off by a mean 17%, 27% and 15%, or with signs −14%, −27% and −9% (mark 15%). That misses.", "Lattice constants from rutile to RuO₂, IrO₂ and SnO₂, in r²SCAN+rVV10, PBEsol and the LDA: 6 changes are off by 10%, 17% and 16% of their mean size (mark 20%); the sign is right in 6, 6 and 6 of 6 (mark 100%). That passes.", "Undoped oxides' lattice constants at room temperature, in r²SCAN+rVV10, PBEsol and the LDA: 12 values are off by a mean 0.2%, 0.3% and 1.2%, or with signs −0.2%, −0.3% and −1.2% (mark 0.5%). That passes.", "Undoped oxides' optical permittivity, which for the first method is PBEsol's on its structure, in r²SCAN+rVV10, PBEsol and the LDA: 7 values are off by a mean 15%, 16% and 15%, or with signs 15%, 16% and 15% (mark 10%). That misses.", "Undoped oxides' gaps, mostly optical ones, in HSE06, the dielectric-dependent hybrid, r²SCAN+rVV10, PBEsol and the LDA: 18 values are off by a mean 8%, 6%, 29%, 42% and 40%, or with signs −2.6%, 3.0%, −29%, −42% and −40% (mark 10%); 11 changes are off by 38%, 20%, 38%, 48% and 43% of their mean size (mark 50%); the sign is right in 10, 11, 10, 9 and 10 of 11 (mark 80%). That passes.", "Undoped SrTiO₃ is slightly ferroelectric here in r²SCAN+rVV10 and PBEsol, but not in the LDA, so a change that undoes this can raise its permittivity. The real crystal isn't polar even when cold, because of its ions' quantum motion, which is left out here.", "A ferroelectric cell's permittivity is that of one frozen domain. So a dopant or strain that makes it more polar can lower it here, and yet raise it at room temperature, by bringing the Curie point nearer. No such permittivity has a check against measurements.", "A finer k-mesh moved a soft mode's force constant by up to 0.1 eV/Å² in rutile, anatase and SrTiO₃, which is about 3% of a permittivity of 100, and 30% of one of 1,000. Equivalent axes can differ by as much. Four cases were repeated whole on finer meshes, which moved their gaps by under 1%.", "In the first 63 repeats in Quantum ESPRESSO, with other potentials, PBEsol's 1/ε differed by a median 3%. Soft crystals differed more: KTaO₃'s permittivity was about 330 here and 2,500 there, and BaO's 109 and 75.", "The learned potential slightly favours polar forms. Of the first 135 cells that were searched again from another seed, two ended lower, by 1 and 4 meV per formula unit. "], "doubts": ["Some of these results are doubtful; see the notes after them."], "static_permittivity_normal_to_the_film": {"r²SCAN+rVV10": 197, "PBEsol": 159, "LDA": 1110}, "static_permittivity_along_a_b_c": {"r²SCAN+rVV10": [284, 284, 168], "PBEsol": [284, 284, 149], "LDA": [640, 640, 1220]}, "mean_static_permittivity": {"r²SCAN+rVV10": 245, "PBEsol": 239, "LDA": 830}, "principal_static_permittivities": {"r²SCAN+rVV10": [120, 202, 414], "PBEsol": [119, 164, 433], "LDA": [350, 760, 1390]}, "optical_permittivity_along_a_b_c": {"PBEsol on the r²SCAN+rVV10 structure": [6.11, 6.11, 6.07], "PBEsol": [6.06, 6.06, 5.99], "LDA": [6.28, 6.28, 6.32]}, "normal to the film": {"static_permittivity's_numerical_range": {"r²SCAN+rVV10": [178, "no upper bound"], "PBEsol": [149, 174], "LDA": [650, "no upper bound"]}, "permittivity_between_fields_of_±1_MV_per_cm": {"r²SCAN+rVV10": 334, "PBEsol": 372, "LDA": 298}, "polarisation_gained_in_each_field_uC_per_cm2": {"r²SCAN+rVV10": [35.11, 23.92], "PBEsol": [39.01, 26.63], "LDA": [31.52, 21.12]}, "energy_stored_in_each_field_J_per_cm3": {"r²SCAN+rVV10": [6.85, 6.94], "PBEsol": [5.27, 5.39], "LDA": [5.33, 5.41]}}, "soft_mode_along_a_b_c_per_cm": {"r²SCAN+rVV10": [36, 36, 37], "PBEsol": [27, 27, 31], "LDA": [31, 31, 31]}, "its_share_of_the_ions'_permittivity": {"r²SCAN+rVV10": [0.33, 0.33, 0.18], "PBEsol": [0.49, 0.49, 0.23], "LDA": [0.12, 0.12, 0.71]}, "the_cell's_lowest_and_highest_optical_vibration_per_cm": {"PBEsol": [27, 811]}, "gap_eV": {"r²SCAN+rVV10": 2.43, "PBEsol": 2.1, "LDA": 2.01, "HSE06": 3.54, "dielectric-dependent hybrid": 3.5}, "dielectric-dependent_hybrid's_share_of_exact_exchange": 0.164, "space_group": {"r²SCAN+rVV10": "Cc, with a polar distortion", "PBEsol": "Cc, with a polar distortion", "LDA": "Cc, with a polar distortion"}, "a_b_c_A": {"r²SCAN+rVV10": [3.916, 3.916, 3.913], "PBEsol": [3.91, 3.91, 3.906], "LDA": [3.871, 3.871, 3.869]}, "angles_deg": {"r²SCAN+rVV10": [90.6, 90.6, 90.5], "PBEsol": [90.6, 90.6, 90.5], "LDA": [90.7, 90.7, 90.7]}, "volume_per_formula_unit_A3": {"r²SCAN+rVV10": 59.99, "PBEsol": 59.69, "LDA": 57.96}, "mean_polar_shift_of_Ti_along_a_b_c_A": {"r²SCAN+rVV10": [-0.053, -0.053, 0.064], "PBEsol": [-0.06, -0.06, 0.073], "LDA": [-0.032, -0.032, 0.027]}, "polarisation_of_the_ions'_shifts_by_formal_charges_uC_per_cm2": {"r²SCAN+rVV10": 14.4, "PBEsol": 16.9, "LDA": 7.9}, "mean_angle_at_the_anions_that_join_octahedra_deg": {"r²SCAN+rVV10": 173.0, "PBEsol": 170.7, "LDA": 170.1}, "as_a_film": {"normal_along_a_b_c": [0.58, 0.58, 0.58], "electrode's_a_A": {"r²SCAN+rVV10": [3.934], "PBEsol": [3.927], "LDA": [3.894]}, "strain_of_a_that_sets_the_plane_percent": {"r²SCAN+rVV10": [0.94], "PBEsol": [0.88], "LDA": [1.05]}, "mean_stress_in_the_plane_GPa": {"r²SCAN+rVV10": 3.1, "PBEsol": 2.7, "LDA": 3.5}, "energy_over_the_stress-free_cell_meV_per_formula_unit": {"r²SCAN+rVV10": 10.5, "PBEsol": 8.5, "LDA": 12.9}}, "what_explains_them_in_r²SCAN+rVV10": {"by_element": {"Sr": {"mean_bond_A": 2.752, "shortest_bond_A": 2.627, "coordination": 11.6, "largest_shift_A": 0.07, "mean_PBEsol_born_charge_along_a_b_c_e": [2.55, 2.55, 2.54]}, "Ti": {"mean_bond_A": 1.952, "shortest_bond_A": 1.897, "coordination": 5.8, "largest_shift_A": 0.1, "mean_PBEsol_born_charge_along_a_b_c_e": [6.94, 6.94, 6.87]}, "O": {"largest_shift_A": 0.13, "mean_PBEsol_born_charge_along_a_b_c_e": [-3.16, -3.16, -3.14]}}, "framework's_bonds": {"ideal": 24, "lost": 0, "new": 0}, "valence_edge": {"over_the_mean_potential_at_the_oxygen_cores_eV": 122.19, "elements'_shares": {"O": 0.98}}, "conduction_edge": {"over_the_mean_potential_at_the_oxygen_cores_eV": 124.62, "elements'_shares": {"Ti": 0.92, "O": 0.05}}}, "changes": {"from": "perovskite SrTiO₃, as a (111) film at 0% biaxial strain", "1000 over the static permittivity normal to the film": {"r²SCAN+rVV10": 2.1, "PBEsol": 0.1, "LDA": -0.6, "methods_agree_on_the_sign": "no"}, "1000 over the mean static permittivity": {"r²SCAN+rVV10": 2.6, "PBEsol": 0.9, "LDA": 0.1, "methods_agree_on_the_sign": "too close to tell", "note": "In r²SCAN+rVV10 this change is only an estimate, since a direction in the cell that it's compared with is too flat to resolve. With a force constant of 0.02 eV/Å² there, 1000 over that cell's permittivity is 1.5, but it could be from 0 to 2.5."}, "the permittivity between fields of ±1 MV/cm normal to the film": {"r²SCAN+rVV10": 32.0, "PBEsol": 32.0, "LDA": 36.0, "methods_agree_on_the_sign": "yes"}, "the gap, in eV": {"r²SCAN+rVV10": 0.04, "PBEsol": -0.01, "LDA": 0.04, "HSE06": 0.03, "dielectric-dependent hybrid": 0.07, "methods_agree_on_the_sign": "too close to tell"}}, "r²SCAN+rVV10_structure": {"cell_A": [[3.897, 3.897, -0.041], [3.934, -3.934, 0.0], [0.037, 0.037, -7.827]], "fractional_positions": {"Sr": "0.9946 0.0001 0.4968; 0.9946 0.9999 0.9968; 0.4946 0.4999 0.4968; 0.4946 0.5001 0.9968", "Ti": "0.9912 0.4992 0.7448; 0.9912 0.5008 0.2448; 0.4912 0.0008 0.7448; 0.4912 0.9992 0.2448", "O": "0.0049 0.4769 0.5030; 0.0049 0.5231 0.0030; 0.2604 0.2553 0.7642; 0.5049 0.0231 0.5030; 0.2489 0.2437 0.2413; 0.5049 0.9769 0.0030; 0.2489 0.7563 0.7413; 0.2604 0.7447 0.2642; 0.7604 0.2447 0.7642; 0.7489 0.7437 0.7413; 0.7489 0.2563 0.2413; 0.7604 0.7553 0.2642"}}, "notes_on_the_results": {"doubts": ["In r²SCAN+rVV10 and the LDA a vibration that carries a dipole is so soft that the static permittivity normal to the film is uncertain by more than 20%.", "The functionals differ more than twofold on the static permittivity normal to the film.", "The functionals differ more than twofold on the polarisation of its ions' shifts, so their static permittivities are for different states.", "In r²SCAN+rVV10, PBEsol and the LDA a field of 1 MV/cm seems to switch the cell to another polarisation or form, which may even lie slightly lower, so the permittivity between the fields includes that jump, and may not be reversible.", "In r²SCAN+rVV10, PBEsol and the LDA the cell is polar, so its permittivity may be a frozen ferroelectric's, and far from that at room temperature.", "In PBEsol a vibration is so flat that the space group, and the directions of any tilts or polarisation, aren't settled."]}, "run_times": ["a search with the learned potential PET-MAD, 3 runs (20 atoms): 71 to 157 s each on 16 vCPUs (AMD EPYC).", "PBEsol relaxation in VASP, 8 runs (20 atoms): 125 to 1,559 s each on 16 vCPUs (AMD EPYC, Intel Xeon).", "PBEsol forces on displaced atoms in VASP, 4 runs (20 atoms): 643 to 1,289 s each on 16 vCPUs (AMD EPYC, Intel Xeon).", "r²SCAN+rVV10 relaxation in VASP, 5 runs (20 atoms): 293 to 4,405 s each on 16 vCPUs (AMD EPYC, Intel Xeon).", "PBEsol permittivity and Born charges by perturbation theory in VASP, 3 runs (20 atoms): 808 to 1,308 s each on 16 vCPUs (AMD EPYC).", "r²SCAN+rVV10 forces on displaced atoms in VASP, 6 runs (20 atoms): 515 to 840 s each on 16 vCPUs (AMD EPYC).", "r²SCAN+rVV10 relaxation under constant forces in VASP, 5 runs (20 atoms): 756 to 1,759 s each on 16 vCPUs (AMD EPYC, Intel Xeon).", "r²SCAN+rVV10 levels on a fine mesh in VASP (20 atoms): 561 s on 16 vCPUs (AMD EPYC).", "PBEsol relaxation under constant forces in VASP, 2 runs (20 atoms): 568 to 605 s each on 16 vCPUs (AMD EPYC).", "PBEsol levels on a fine mesh in VASP, 3 runs (20 atoms): 156 to 195 s each on 16 vCPUs (AMD EPYC).", "LDA relaxation in VASP, 4 runs (20 atoms): 328 to 1,220 s each on 16 vCPUs (AMD EPYC).", "LDA forces on displaced atoms in VASP, 4 runs (20 atoms): 135 to 565 s each on 16 vCPUs (AMD EPYC, Intel Xeon).", "LDA permittivity and Born charges by perturbation theory in VASP (20 atoms): 556 s on 16 vCPUs (AMD EPYC).", "LDA relaxation under constant forces in VASP, 2 runs (20 atoms): 558 to 564 s each on 16 vCPUs (AMD EPYC).", "LDA levels on a fine mesh in VASP (20 atoms): 128 s on 16 vCPUs (AMD EPYC).", "HSE06 single point in VASP, 2 runs (20 atoms): 249 to 371 s each on 32 vCPUs (AMD EPYC, Intel Xeon).", "dielectric-dependent hybrid single point in VASP (20 atoms): 317 s on 32 vCPUs (AMD EPYC)."]}